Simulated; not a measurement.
{"formula": "Cs5AgBi2", "space_group": "R-3m", "property": "refractive index and optical absorption", "method": {"name": "r²SCAN+rVV10 by independent particles, moved to HSE06's gap, without excitons, local fields, phonons or spin–orbit coupling", "program": "dft", "known_error": "In our tests on 54 crystals with direct gaps over 1.2 eV, it missed the refractive index measured below the gap by 3% on average, while Abbe numbers were about a quarter too high, and absorption near the edge was often only half the measured."}, "notes": ["If p, d or f levels of Bi form a band edge, spin–orbit coupling mixes them, which can brighten a weak or forbidden transition, though not one that parity forbids, and can shrink the spread between polarisations.", "The onsets share the error of HSE06's gap. In our tests on 56 compounds of Tl, Pb or Bi, HSE06 without spin–orbit coupling missed the measured gap by 0.5 eV on average, and was usually too wide.", "The remaining notes are on the crystal's structure and ground state.", "With spin–orbit coupling a gap in r²SCAN+rVV10 is usually too narrow, so it needn't be nearer the real one than the gap without."], "caution": "Some of these results are doubtful; see the notes after them.", "structure": {"cell": {"a": 6.504, "c": 30.578}, "sites": [["Cs", "3a", 0, 0, 0], ["Cs", "6c", 0, 0, 0.1385], ["Cs", "6c", 0, 0, 0.2836], ["Ag", "3b", 0, 0, 0.5], ["Bi", "6c", 0, 0, 0.4104]], "relaxed_in": "r²SCAN+rVV10", "starting_structure": "a calculated one from the Alexandria database"}, "values": {"refractive_index_at_long_wavelengths": 2.74, "electronic_permittivity": 7.5, "refractive_index_at_589_nm": 3.91, "refractive_index_at_589_nm_by_polarisation": {"across c": 3.37, "along c": 4.81}, "birefringence_at_long_wavelengths": 0.362, "birefringence_at_589_nm": 1.44, "abbe_number": null, "onset_of_direct_absorption_at_1_per_μm_eV": 1.67, "onset_above_band_gap_eV": 0.67, "onset_of_direct_absorption_at_10_per_μm_eV": 1.87, "direct_absorption_at_589_nm_per_μm": 20, "efficiency_of_an_ideal_solar_cell_0.5_μm_thick_by_direct_absorption_percent": 15.6}, "ground_state": {"method": "r²SCAN+rVV10", "program": "dft", "energy_above_hull_meV_per_atom": 0, "magnetic_order": "none"}, "notes_on_the_results": {"notes": ["Every transition is moved up by 0.11 eV, which makes the least direct gap 1.49 eV, as in HSE06. The band gap in HSE06 is 1.00 eV, and without phonons nothing is absorbed between the two.", "The transition across r²SCAN+rVV10's least direct gap, at Γ, is forbidden or nearly so: its Kane energy 2|p|²/m is under 0.01 eV. The first transition at that point whose mean Kane energy is 1 eV or more lies 0.18 eV higher.", "Some polarisation reaches 1 per μm at 1.65 eV, and at 1.75 eV all of them do, a spread of 0.10 eV. By axis, it is first reached at 1.65 eV across c and 1.75 eV along c.", "Up to 8 eV, the mean ε₂, smoothed by 0.1 eV, has a peak of 12 at 2.9 eV.", "Light of 589 nm lies above the direct gap, so the index there is the real part of a complex one, which we haven't tested and which can change fast with the wavelength. The mean index doesn't rise from 656 nm to 486, where it is 3.71 and 3.04, so it has no Abbe number.", "Sunlight (AM1.5G) offers 48.2 mA/cm² above the band gap of 1.00 eV, of which a film 500 nm thick on a mirror, with no reflection at its front, absorbs 24.4 by direct transitions. With only the radiative loss of a perfect absorber with that gap, a film's efficiency would be 15.6%. With so indirect a gap a real film also absorbs with a phonon's help, as silicon does, and could be far more efficient.", "Spin–orbit coupling, which is left out, narrows the least direct gap by 0.38 eV, and may move the onsets by as much. A solar cell's efficiency could be far from this one.", "The remaining notes are on the crystal's structure and ground state.", "At its size, the gap in r²SCAN+rVV10 is typically 20 to 40% too narrow, by our tests, and can be under half the real one."]}, "run_times": {"this_property": ["HSE06 single point with band energies (8 atoms, 49 k-points, bands at 4 k-points): 19 s on 16 vCPUs (AMD EPYC).", "r²SCAN+rVV10 single point with independent-particle optics (8 atoms, 108 k-points, 109 bands, k·p interpolation between the k-points): 73 s on 4 vCPUs (Intel Xeon).", "r²SCAN+rVV10 single point with independent-particle optics (8 atoms, 108 k-points, 1 k-point for the optics, 16 empty bands): 46 s on 4 vCPUs (Intel Xeon).", "Together these used 13 vCPU-minutes."]}}